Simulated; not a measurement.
{"formula": "ScPuNSe2", "space_group": "P4/nmm", "property": "magnetic ground state among collinear orders", "method": {"name": "r²SCAN", "program": "dft", "known_error": "On compounds of Ce, Yb and the actinides in our tests, it told rightly whether a magnet has a net moment or is an antiferromagnet in 29 of 41, and gave moments to 30 of 43 that have no magnetic order."}, "notes": ["The moments are spins alone, and a site's is that within a sphere whose radius is about 0.4 of its atom's shortest bond.", "A label such as Se1 counts that element's sites, in the structure's order.", "The polarisation is averaged over about 0.1 eV.", "A partly filled 5f shell has several states in r²SCAN, and a calculation can end in one that is up to 0.1 eV per atom above the lowest, with another gap and another ranking of the magnetic orders. In our tests, r²SCAN's volumes for metals with moments on plutonium ran from 6% too small to 10% too large.", "The moments on plutonium are the spins alone, without the orbital moment, which opposes the spin and is usually as large or larger. The real moments on plutonium, and their order, may be quite different, and in many such metals they vanish.", "Spin–orbit coupling, which is left out, splits the 5f bands of plutonium, and DFT can miss strong correlation in them, so the real states at the Fermi level may be quite different.", "r²SCAN can give a metal moments that are too large, or that the real one lacks, and can choose the wrong order."], "caution": "Some of these results are doubtful; see the notes after them.", "values": {"magnetic_order": "ferromagnetic", "kind_of_order_is_decided_in_this_method": false, "net_moment_μB_per_formula_unit": 3.86, "magnetisation_T": 0.44, "site_moments_μB": {"Pu": 3.59, "N": -0.27, "Se1": -0.05}, "spin_polarisation_at_fermi_level_percent": 73, "list_of_orders": [{"order": "parallel spins", "energy_meV_per_magnetic_atom": 0}, {"order": "spins opposed in none of the Pu–Pu pairs at 3.57 Å and all at 11.73 Å", "energy_meV_per_magnetic_atom": 0.1}, {"order": "spins opposed in 1/4 of the Pu–Pu pairs at 3.57 Å and half at 11.73 Å", "energy_meV_per_magnetic_atom": 67}, {"order": "spins opposed in half of the Pu–Pu pairs at 3.57 Å and half at 11.73 Å", "energy_meV_per_magnetic_atom": 121}, {"order": "spins opposed in all of the Pu–Pu pairs at 3.57 Å and none at 11.73 Å", "energy_meV_per_magnetic_atom": 166}]}, "structure": {"origin_choice": 2, "cell": {"a": 3.869, "c": 13.698}, "sites": [["Sc", "2c", 0.25, 0.25, 0.3845], ["Pu", "2c", 0.25, 0.25, 0.9162], ["N", "2a", 0.75, 0.25, 0], ["Se", "2c", 0.25, 0.25, 0.2004], ["Se", "2c", 0.25, 0.25, 0.5926]], "relaxed_in": "r²SCAN", "starting_structure": "a calculated one from the Alexandria database"}, "ground_state": {"method": "r²SCAN", "program": "dft", "energy_above_hull_meV_per_atom": null}, "notes_on_the_results": {"notes": ["By their coarse meshes of k-points, the list's energies can be several meV off.", "The magnetic order is undecided, since the lowest states are too close to rank with confidence. One of them has opposed spins and no net moment, and the values are for another.", "This is the lowest state found from ten collinear starts. The list's distances and energies, per Pu, are from rougher runs with fewer k-points, on the structure relaxed from parallel spins. With the two compared states relaxed and with the full k-points, the best other state lies 0.2 meV per Pu higher. The list leaves out further states, from +123 up.", "An order of the f orbitals shifts atoms by up to 0.05 Å, which is averaged out in the structure that is given. Before that averaging, Pu has 4 N (2 at 2.21 and 2 at 2.28 Å).", "The f electrons can settle in several states here, and a plain start needn't reach the lowest. So after a first relaxation and search of the magnetic orders, the DFT code searched for it, on coarse settings and with no symmetry imposed. The r²SCAN structure and order were then found again, starting from that search's orbitals, which may have less symmetry than the structure that is given. A lower state may still exist, as in a larger cell. The starts and orders that this record tells of are the second search's. Each search of the orbitals was also tried with a negligible U, of 10⁻⁶ eV, which can change where it ends. The crystal isn't compared with competing phases, since their orbitals weren't searched in that way. The ground state wasn't run with spin–orbit coupling, since such a run can't be started from chosen orbitals here."]}}